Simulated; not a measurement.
{"formula": "Pd2PtAu", "space_group": "P4/mmm", "property": "magnetic moments under pressure", "method": {"name": "r²SCAN, from cells of slightly less and more volume with the shape and atoms relaxed, at 0 K", "program": "dft", "known_error": "In our tests of r²SCAN on three strongly magnetic metals, the net moment's fall with pressure was within 12% of the measured one in two of them, but three times too small in YFe₂, and in 29 crystals whose d ln m/d ln V was 1 or more, another meta-GGA found no magnetic order in half, and typically differed by a factor of two in the rest."}, "notes": ["The values leave out spin–orbit coupling.", "The remaining notes are on the crystal's structure and ground state.", "The magnetic orders were compared without spin–orbit coupling, which is strong on Pt, and can change which is lowest."], "caution": "The crystal's structure or ground state is in some doubt; see the notes after the results.", "structure": {"cell": {"a": 2.805, "c": 7.949}, "sites": [["Pd", "2g", 0, 0, 0.2425], ["Pt", "1c", 0.5, 0.5, 0], ["Au", "1d", 0.5, 0.5, 0.5]], "relaxed_in": "r²SCAN", "starting_structure": "a calculated one from the Alexandria database"}, "values": {"log_moment_slope_with_log_volume": 1.4, "hydrostatic_bulk_modulus_GPa": 193}, "ground_state": {"method": "r²SCAN", "program": "dft", "energy_above_hull_meV_per_atom": 24, "magnetic_order": "ferromagnetic", "kind_of_order_is_decided_in_this_method": false}, "notes_on_the_results": {"notes": ["With 2% less and more volume (steps of 0.02 in ln V), and the shape and atoms relaxed, in the same magnetic order, the pressure changes by +4.08 and −3.64 GPa, which is a bulk modulus of 193 GPa. Each 1% of volume changes a by 0.32% and c by 0.35%.", "The integral of the spin density's size, which is 0.27 μB per atom, changes by −3.04% when squeezed and by +2.57% when stretched, so d ln m/d ln V is 1.40. The net moment changes by −0.026 and +0.022 μB per formula unit.", "The remaining notes are on the crystal's structure and ground state.", "The magnetic order is undecided, since the lowest states are too close to rank with confidence. DFT often gives a metal weak moments that the real one lacks, so this one's may not be real.", "Spin–orbit coupling takes the ground state's density of states at the Fermi level from 0.97 to 1.31 per eV per atom. So large a change may come from a sharp peak, and is then unreliable.", "Spin–orbit coupling takes the ground state's largest spin moment from 0.32 to 0.09 μB."]}, "run_times": {"this_property": ["r²SCAN relaxation in a fixed cell, 5 runs (4 atoms, 3,380 k-points, spin-polarised): from 9 s (1 step) to 33 s (2 steps) on 16 vCPUs, summing to 82 s."]}}